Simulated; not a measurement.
{"property": "formation energy and charge levels of a defect in a 2D semiconductor or insulator", "host": "monolayer GeS (puckered)", "formula": "GeS", "defect": "an adatom of Au", "symbol": "Au_ad", "series": ["Adatoms on monolayer GeS, with what is put in changing", "Monolayers with Au as an adatom, with the host changing"], "method": "Plane-wave PAW DFT in our DFT code, on a free-standing monolayer that repeats only in its plane, with no symmetry and no vibrations. r²SCAN+rVV10 made 94 rough relaxations in a cell of 48 sites at one k-point, from different sites, remade bonds, random moves and net spins, and from the lowest neutral shapes among 120 relaxations in the learned potential PET-MAD and in another. r²SCAN+rVV10 relaxed the lowest few at each charge in the main cell of 100 sites at Γ, and HSE06, which has no dispersion here, relaxed the lowest few of those, and each charge's shape at the next. r²SCAN+rVV10 also tried HSE06's lowest. rev-vdW-DF2 relaxed only r²SCAN+rVV10's lowest, or failing that HSE06's. Each of these three functionals has its own lattice, which is held. Forces were brought under 0.025 eV/Å. The charges from −2 to +2 were tried. The screened hybrid is a single point on HSE06's structure. It is r²SCAN with a share of exact exchange that follows the sheet's calculated screening, from 12% at short range to 100% at long range. Spin–orbit coupling is only in the values that name it, which are single points with any moment along the normal. Each listed charge's lowest state in the main cell was tested by our DFT code's search for lower electronic states. A charged cell is corrected to a lone defect by our own form of the dielectric-slab correction (after Komsa and others, Phys. Rev. X 4, 031044), with r²SCAN+rVV10's static polarisabilities and the far atoms' potentials.", "lab_check_and_known_error": "This kind missed its lab check for levels, sites and ionisation energies, and passed it for the type of doping. The levels were measured by tunnelling in Mo and W dichalcogenides on substrates, while these sheets are free, and are themselves uncertain by 0.1 to 0.35 eV. With spin–orbit shifts added, HSE06's one-electron levels missed 21 measured depths by 0.30 eV on average (14% of the gap, against a mark of 10%), mostly by being shallower, and ordered 87% of clearly different pairs rightly. Its charge transition levels missed 12 by 0.29 eV (15%), the screened hybrid's by 0.27 (14%), and both ordered only 55% rightly. HSE06 had the measured type of doping in 24 of 26 cases, and the site, shape or spin in 10 of 14, some of them measured on thicker crystals, and two hosts' ionisation energies missed by 3% on average. Before doubtful measurements were set aside those were 25 of 29, 10 of 15 and, for three hosts, 6%. No formation energy was checked against a measurement. In r²SCAN+rVV10, and mostly in Mo and W dichalcogenides, a cell about twice as large moved formation energies and levels by 0.02 eV on average (under 1% of the mean energy or gap), though a shallow carrier's can move by 0.2. In that functional VASP repeated 49 formation energies to 0.02 eV on average (0.7% of their mean size), and 99 levels to under 0.01 eV (0.3% of the gap). In 59 cases from across this kind, a search with three times the starts found an HSE06 state that was over 0.1 eV lower (4% of a typical gap) at 10 of 195 charges, by up to 0.85 eV, though at none in a Mo or W dichalcogenide.", "definitions": "A defect counts as named while its guests stay near their sites and no other atom leaves its own by most of a bond. Other defects of the same atoms, such as swaps, weren't searched in full. Charge transition levels are thermodynamic, between the lowest shapes and spins found at each charge, and include the weakly screened energy of charging a sheet in vacuum. Of the band gaps, only the screened hybrid's and G₀W₀'s have that energy too, so a level just beyond another method's edge (a negative depth) can be inside a free sheet's gap. The screened hybrid's depths can be a few tenths of an eV too large, as its gap is mostly wider than G₀W₀'s and lacks spin–orbit coupling. A substrate or a dielectric would narrow the gap, and make donors and acceptors shallower. A carrier spreads over the cell if its mean weight on the outer half of the atoms is over 60% of that on all. A charge that is only such a carrier isn't counted, and a method that doesn't hold a charge has no value for its levels. A defect that is positive at mid-gap acts as a donor, and one that is negative as an acceptor, while a neutral one may still be a deep trap. There two charges are given where a level lies within 0.1 eV, and a neutral defect's spread carrier counts as given up. The screening length is 2π times the in-plane polarisability. One-electron levels are Kohn–Sham eigenvalues above that method's valence band, aligned by the far atoms with no charge correction. They're among the ten bands on either side of the last filled one, less those that spread over the cell. Without spin or spin–orbit coupling each holds two electrons. HSE06's solid reservoirs have r²SCAN+rVV10's cells, which are scaled to its own minimum unless they hold layers, chains or molecules. In a limit that is rich in one of the host's elements, the monolayer sets the other's, and no further compound is considered. A method in which the monolayer is unstable against its elements has no such limits. Heights count from the bent sheet, and nearest atoms are in Å from the defect's middle, with z along the normal. Moments are Hirshfeld's. A small v is a vacancy.", "notes": ["Au_ad(-1) bends or strains the whole cell, so its energy depends on the cell's size.", "Au_ad(-1) ended with another shape in rev-vdW-DF2 than it started with.", "At the charge +2, r²SCAN+rVV10 didn't hold a further hole at the defect.", "At the charge -2, r²SCAN+rVV10 didn't hold a further electron at the defect."], "host_values": {"lattice_constants_Å": {"HSE06": [3.543, 4.653], "r²SCAN+rVV10": [3.533, 4.606], "rev-vdW-DF2": [3.67, 4.376]}, "bonds_in_HSE06_Å": {"Ge–S": [2.4, 2.41]}, "band_gap_eV": {"HSE06": 2.46, "screened hybrid": 3.46, "r²SCAN+rVV10": 1.98, "rev-vdW-DF2": 1.65, "r²SCAN+rVV10 with spin–orbit coupling": 1.96, "G₀W₀ from r²SCAN, on HSE06's structure": 3.44}, "valence_band_from_the_vacuum_eV": {"HSE06": -5.59, "screened hybrid": -6.14, "r²SCAN+rVV10": -5.34, "rev-vdW-DF2": -5.16, "r²SCAN+rVV10 with spin–orbit coupling": -5.34}, "static_screening_length_in_r²SCAN+rVV10_Å": 34.8, "carriers_trapped_by_the_perfect_sheet": {"about": "In the same cells and methods, the sheet with no defect was searched for a pair of holes or of electrons that traps itself, from joined atoms and broken bonds, and in HSE06 for a single carrier, from a few distortions. A positive depth means that they are lower trapped than in the band, and a negative one that the state is metastable. No barrier to trapping was calculated, and none of this was checked against a measurement.", "states": [{"carriers": "an electron", "structure_in_HSE06": "No bond is made or broken. The sheet bends by 0.1 Å across the cell. The largest moment is 0.28 μB, on Ge.", "transition": "(0/-1)", "below_the_conduction_band_eV": {"HSE06": -0.33, "screened hybrid": 0.19}}, {"carriers": "two electrons", "structure_in_HSE06": "One S lies 0.87 Å outwards and 0.64 Å sideways from a site of S, with 2 Ge at 2.31 Å. From it, that site's other neighbours are 1 Ge at 3.06 Å. Of the host's atoms, these have drawn apart: Ge–S from 2.41 to 3.12 Å and Ge–S from 2.41 to 3.13 Å. The sheet bends by 0.4 Å across the cell.", "transition": "(0/-2)", "below_the_conduction_band_eV": {"HSE06": -0.29, "screened hybrid": 0.2, "r²SCAN+rVV10": -0.5}}, {"carriers": "a hole", "structure_in_HSE06": "No bond is made or broken. The sheet bends by 0.2 Å across the cell. The largest moment is 0.40 μB, on Ge.", "transition": "(+1/0)", "above_the_valence_band_eV": {"HSE06": -0.45, "screened hybrid": 0.01}}, {"carriers": "two holes", "structure_in_HSE06": "One S lies 0.40 Å outwards and 1.13 Å sideways from a site of S, with 3 Ge at 2.27, 2.50 and 2.58 Å. From it, that site's other neighbours are 1 Ge at 4.03 Å. The sheet bends by 0.5 Å across the cell.", "transition": "(+2/0)", "above_the_valence_band_eV": {"HSE06": -0.61, "screened hybrid": -0.24, "r²SCAN+rVV10": -0.97}}]}, "formation_energy_eV_per_formula_unit": {"HSE06": -0.44, "r²SCAN+rVV10": -0.32, "rev-vdW-DF2": -0.46}}, "formation_energy_when_neutral_eV": {"from fcc Au": {"HSE06": 1.65, "r²SCAN+rVV10": 1.88, "rev-vdW-DF2": 1.71}}, "energy_released_as_the_free_neutral_atom_joins_the_sheet_eV": {"HSE06": 1.27, "r²SCAN+rVV10": 1.94, "rev-vdW-DF2": 1.66}, "charge_with_the_Fermi_level_at_mid_gap": {"HSE06": "+1 or 0", "screened hybrid": "0", "r²SCAN+rVV10": "0", "rev-vdW-DF2": "0"}, "charges_stable_within_the_gap": {"HSE06": [1, 0, -1], "screened hybrid": [1, 0, -1]}, "charge_transition_levels": [{"transition": "(+1/0)", "from_the_vacuum_eV": {"HSE06": -4.41, "screened hybrid": -4.53, "r²SCAN+rVV10": -4.58, "rev-vdW-DF2": -4.65, "r²SCAN+rVV10 with spin–orbit coupling": -4.58}, "above_the_valence_band_eV": {"HSE06": 1.18, "screened hybrid": 1.61, "r²SCAN+rVV10": 0.76, "rev-vdW-DF2": 0.51, "r²SCAN+rVV10 with spin–orbit coupling": 0.76}, "below_the_conduction_band_eV": {"HSE06": 1.27, "screened hybrid": 1.85, "r²SCAN+rVV10": 1.22, "rev-vdW-DF2": 1.15, "r²SCAN+rVV10 with spin–orbit coupling": 1.2}}, {"transition": "(0/-1)", "from_the_vacuum_eV": {"HSE06": -4.02, "screened hybrid": -4.06, "r²SCAN+rVV10": -4.01, "rev-vdW-DF2": -4.1, "r²SCAN+rVV10 with spin–orbit coupling": -3.99}, "above_the_valence_band_eV": {"HSE06": 1.57, "screened hybrid": 2.08, "r²SCAN+rVV10": 1.32, "rev-vdW-DF2": 1.05, "r²SCAN+rVV10 with spin–orbit coupling": 1.34}, "below_the_conduction_band_eV": {"HSE06": 0.89, "screened hybrid": 1.38, "r²SCAN+rVV10": 0.66, "rev-vdW-DF2": 0.6, "r²SCAN+rVV10 with spin–orbit coupling": 0.61}}], "agreement_of_the_methods": "HSE06, r²SCAN+rVV10 and rev-vdW-DF2 agree on the sign of the formation energy from the elements, and span 0.23 eV, or 12% of the largest. HSE06, screened hybrid, r²SCAN+rVV10 and rev-vdW-DF2 agree on its charge at mid-gap, though a level lies close to there. From the vacuum, the 4 functionals' (+1/0) levels span 0.24 eV, or 10% of HSE06's gap. From the vacuum, the 4 functionals' (0/-1) levels span 0.09 eV, or 4% of HSE06's gap.", "states": [{"charge": 1, "method": "HSE06", "net_spin_μB": 0, "structure": "One Au lies 0.97 Å beyond the sheet's outer plane of atoms, bridging two atoms, with 1 S at 2.37 Å and 2 Ge at 2.38 and 2.95 Å. The sheet bends by 0.2 Å across the cell.", "Bader_charges_e": ["Au -0.04"], "one_electron_levels_in_the_gap_eV": {"HSE06": ["2.07: empty, 44% on Ge, 34% on S, 21% on Au"], "r²SCAN+rVV10 with spin–orbit coupling": ["1.50 (×2): empty"]}, "charge_correction_eV": 0.68, "nearest_atoms": ["Au 0.00 0.00 2.37", "S 0.63 1.92 1.12", "Ge -1.06 -1.79 1.21", "Ge 2.31 -1.59 1.46", "S -1.14 -0.77 -0.89", "S -2.91 1.69 1.10", "S 0.65 -3.28 0.94", "Ge 0.62 0.88 -1.15"], "next_states_found": [{"higher_by_eV": {"HSE06": 0.02}, "net_spin_μB": 0, "structure": "One Au lies 1.01 Å beyond the sheet's outer plane of atoms, in a hollow, with 1 S at 2.40 Å and 2 Ge at 2.52 Å. The sheet bends by 0.2 Å across the cell."}]}, {"charge": 0, "method": "HSE06", "net_spin_μB": 1, "structure": "One Au lies 1.22 Å beyond the sheet's outer plane of atoms, in a hollow, with 1 S at 2.50 Å and 2 Ge at 2.58 Å. The sheet bends by 0.2 Å across the cell.", "largest_moments_μB": ["Au 0.32", "Ge 0.11", "Ge 0.11", "S 0.09", "S 0.09", "S 0.06"], "Bader_charges_e": ["Au -0.22"], "one_electron_levels_in_the_gap_eV": {"HSE06": ["1.05: up, filled, 36% on S, 34% on Ge, 30% on Au", "1.76: down, empty, 38% on Ge, 34% on S, 27% on Au"], "r²SCAN+rVV10 with spin–orbit coupling": ["0.81: filled", "1.29: empty"]}, "nearest_atoms": ["Au 0.00 0.00 2.72", "S 0.00 1.93 1.14", "Ge 1.72 -1.55 1.59", "Ge -1.72 -1.55 1.59", "S 0.00 -3.14 1.17"]}, {"charge": -1, "method": "HSE06", "net_spin_μB": 0, "structure": "One Au lies 1.35 Å beyond the sheet's outer plane of atoms, with 2 Ge at 2.53 Å and 1 S at 2.76 Å. The sheet bends by 0.7 Å across the cell.", "Bader_charges_e": ["Au -0.43"], "one_electron_levels_in_the_gap_eV": {"HSE06": ["0.66: filled, 38% on Ge, 37% on S, 25% on Au"], "r²SCAN+rVV10 with spin–orbit coupling": ["0.63 (×2): filled"]}, "charge_correction_eV": 0.64, "nearest_atoms": ["Au 0.00 0.00 3.22", "Ge 1.72 -1.52 2.17", "Ge -1.72 -1.52 2.17", "S 0.00 2.11 1.44", "S 0.00 -3.10 1.64"], "next_states_found": [{"higher_by_eV": {"HSE06": 0.18}, "net_spin_μB": 0, "structure": "One Au lies 2.60 Å beyond the sheet's outer plane of atoms, leaning from its nearest atom, with 1 Ge at 2.44 Å. Of the host's atoms, these have drawn apart: Ge–S from 2.40 to 3.26 Å."}]}], "lowest_neutral_shapes_of_the_search": [{"method": "r²SCAN+rVV10, roughly, in the small cell", "above_the_lowest_eV": 0.0, "net_spin_μB": 1, "structure": "One Au lies 1.18 Å beyond the sheet's outer plane of atoms, in a hollow, with 1 S at 2.45 Å and 2 Ge at 2.55 Å."}, {"method": "r²SCAN+rVV10, roughly, in the small cell", "above_the_lowest_eV": 0.25, "net_spin_μB": 1, "structure": "One Au lies 1.71 Å beyond the sheet's outer plane of atoms, leaning from its nearest atom, with 1 Ge at 2.38 Å."}], "run_times": ["r²SCAN+rVV10 single point in our DFT code (48 atoms): 17 s on 4 vCPUs (AMD EPYC).", "r²SCAN+rVV10 rough relaxations of the search, up to eight in turn, in our DFT code, 16 runs (49 atoms): 34 to 14,193 s each on 4 vCPUs (AMD EPYC, Intel Xeon).", "relaxations with a learned potential, and not DFT (49 atoms): 3 s on one shared H100.", "relaxations with the learned potential PET-MAD, and not DFT (49 atoms): 202 s on 16 vCPUs (AMD EPYC).", "r²SCAN+rVV10 single point in our DFT code, 5 runs (100 to 101 atoms): 31 to 89 s each on 16 vCPUs (AMD EPYC, Intel Xeon).", "r²SCAN+rVV10 relaxation in our DFT code, 11 runs (101 atoms): 90 to 401 s each on 16 vCPUs (AMD EPYC, Intel Xeon).", "HSE06 single point in our DFT code (100 atoms): 12 s on one H200.", "HSE06 relaxation in our DFT code, 10 runs (101 atoms): 11 to 21 s each on one H200.", "HSE06 search for a lower electronic state in our DFT code, 3 runs (101 atoms): 25 to 29 s each on one H200.", "HSE06 search for a lower electronic state in our DFT code (101 atoms): 1,075 s on 16 vCPUs (Intel Xeon).", "r²SCAN+rVV10 search for a lower electronic state in our DFT code, 4 runs (101 atoms): 111 to 125 s each on 16 vCPUs (AMD EPYC).", "screened hybrid single point in our DFT code (100 atoms): 23 s on one H200.", "screened hybrid single point with a search for a lower electronic state in our DFT code, 3 runs (101 atoms): 33 to 73 s each on one H200.", "rev-vdW-DF2 single point in our DFT code (100 atoms): 49 s on 16 vCPUs (Intel Xeon).", "rev-vdW-DF2 relaxation with a search for a lower electronic state in our DFT code, 3 runs (101 atoms): 71 to 207 s each on 16 vCPUs (AMD EPYC, Intel Xeon).", "r²SCAN+rVV10 spin–orbit single point in our DFT code (100 atoms): 9 s on one H200.", "r²SCAN+rVV10 spin–orbit single point with a search for a lower electronic state in our DFT code, 3 runs (101 atoms): 13 to 21 s each on one H200."]}